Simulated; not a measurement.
{"formula": "TaNi12Sn3", "space_group": "P4/mmm", "property": "plasma frequency and Fermi velocity", "method": {"name": "r²SCAN", "program": "The DFT code and BoltzTraP2 26.3.1", "known_error": "In our tests on 28 metals, its plasma frequencies missed the measured ones by 13% in the median and were mostly too high, most of all in the magnets Fe and FeSn, at 1.7 and 2.6 times the measured."}, "notes": ["BoltzTraP2 interpolated the bands from 110 irreducible k-points. The sums over the Fermi surface are at 300 K, without spin–orbit coupling. The plasma frequency is Drude's, unscreened. All electrons are taken to have one mean free path λ, which isn't calculated. Correlations that make electrons heavier are left out."], "structure": {"cell": {"a": 3.678, "c": 14.667}, "sites": [["Ta", "1a", 0, 0, 0], ["Ni", "1c", 0.5, 0.5, 0], ["Ni", "1d", 0.5, 0.5, 0.5], ["Ni", "2h", 0.5, 0.5, 0.2464], ["Ni", "4i", 0, 0.5, 0.1195], ["Ni", "4i", 0, 0.5, 0.3737], ["Sn", "1b", 0, 0, 0.5], ["Sn", "2g", 0, 0, 0.2495]], "relaxed_in": "r²SCAN", "starting_structure": "a calculated one from the Alexandria database"}, "values": {"plasma_frequency_eV": 2.03, "rms_fermi_velocity_1e5_m_per_s": 3.01, "resistivity_times_mean_free_path_1e-16_ohm_m2": 36.9, "lowest_plasma_frequency_eV": 1.24, "highest_plasma_frequency_eV": 2.32, "resistivity_times_mean_free_path_along_best_axis_1e-16_ohm_m2": 27.7, "resistivity_times_mean_free_path_along_worst_axis_1e-16_ohm_m2": 110}, "ground_state": {"method": "r²SCAN", "program": "dft", "energy_above_hull_meV_per_atom": 0, "magnetic_order": "none"}, "notes_on_the_results": {"notes": ["The plasma frequency is 2.32 eV in the ab plane and 1.24 along c, with a root mean square of 2.03. On their own k-mesh, these sums have 0.22 states per eV and atom at the Fermi level.", "The resistivity times λ is 27.7 × 10⁻¹⁶ Ω m² in the ab plane and 110 along c, with a harmonic mean of 36.9."]}, "run_times": {"this_property": ["r²SCAN single point with band energies, 3 runs (16 atoms, 256 k-points): from 8 s (bands at 56 k-points) to 66 s (bands at 320 k-points) on 16 vCPUs, summing to 88 s.", "BoltzTraP2, band interpolation and Boltzmann transport, 2 runs (16 atoms, 11 bands): 4 s (56 irreducible k-points) and 5 s (110 irreducible k-points) on 4 vCPUs (AMD EPYC).", "Together these used 24 vCPU-minutes."]}}